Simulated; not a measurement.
{"formula": "YBrCl2", "space_group": "C2/m", "property": "relaxed structure and formation energy", "method": {"name": "r²SCAN+rVV10", "program": "dft", "known_error": "On layered crystals in our tests, it missed measured formation enthalpies by 0.08 eV per atom and volumes by 1.9% on average. Its competing phases and elements may have used any of our builds. Put on one zero, their energies agreed within 0.13 meV per atom in nine of ten, but about one magnetic run in fifty ended in another state."}, "notes": ["A learned potential took the relaxation's first steps, and DFT finished it. No distortion of lower symmetry was looked for, except any that an order of spins or orbitals brings, so the crystal may be unstable against one.", "The hull is built from a list of measured and predicted phases of these elements, in the same method. Most of those were relaxed by a learned potential and then loosely by DFT, which in a few left the potential's cell as it was.", "In our tests the cohesive energies of 22 transition metals missed by 0.4 eV per atom on average, and a compound carries its elements' errors in proportion.", "The formation energy is relative to hcp Y (ferromagnetic in r²SCAN+rVV10, unlike the real metal; the moments lower that metal by about 40 meV per Y atom), solid Br₂ and Cl₂ molecules.", "The gap of a halide in r²SCAN+rVV10 is typically 25 to 35% too narrow, by our tests."], "caution": "Some of these results are doubtful; see the notes after them.", "structure": {"cell": {"a": 6.815, "b": 12.214, "c": 6.404, "beta": 109.46}, "sites": [["Y", "4g", 0, 0.1674, 0], ["Br", "4i", 0.233, 0, 0.2663], ["Cl", "8j", 0.2454, 0.1825, 0.7575]], "relaxed_in": "r²SCAN+rVV10", "before_relaxation": {"source": "a calculated one from the Open Quantum Materials Database", "space_group": "C2/m", "cell": {"a": 6.948, "b": 12.282, "c": 6.643, "beta": 110.25}, "sites": [["Y", "4g", 0, 0.1687, 0], ["Br", "4i", 0.2264, 0, 0.2621], ["Cl", "8j", 0.2395, 0.1835, 0.7641]]}}, "values": {"formation_energy_eV_per_atom": -2.496, "energy_above_hull_meV_per_atom": 18, "cohesive_energy_eV_per_atom": 4.61, "band_gap_eV": 4.55, "gap_is_direct": false, "least_direct_gap_eV": 4.73, "density_g_per_cm3": 3.17, "volume_Å3_per_atom": 31.41, "magnetic_order": "none", "dimensions_of_bonding": 2, "is_polar": false, "nearest_neighbours_Å": {"Y–Cl": 2.64, "Y–Br": 2.79}, "neighbours": {"Y": "4 Cl at 2.64 Å and 2 Br at 2.79 Å [YCl₄Br₂ octahedron, angles 83 to 94°]", "Br": "2 Y at 2.79 Å (94° apart)", "Cl": "2 Y at 2.64 Å (97° apart)"}, "shortest_distances_of_other_pairs_Å": {"Y–Y": 3.96}, "lowest_mixture_of_other_formulas": [{"formula": "YCl3", "space_group": "Cmcm", "share_of_atoms": 0.667, "formation_energy_eV_per_atom": -2.705, "structure_is_from": "our own calculations"}, {"formula": "YBr3", "space_group": "C2/m", "share_of_atoms": 0.333, "formation_energy_eV_per_atom": -2.13, "structure_is_from": "the Materials Project"}], "energy_above_that_mixture_meV_per_atom": 18}, "notes_on_the_results": {"notes": ["Through its 2 Br and 4 Cl, Y shares edges with 3 Y.", "The strongest bonds, judged by their lengths, form layers, and the shortest contact between those is Cl–Cl at 3.71 Å.", "The YCl₃ in the mixture lies 29 meV per atom below a measured form, which is in space group C2/m (COD 1528118).", "Learned potentials relaxed some other structures of this formula and put them higher, and DFT didn't calculate them, so one may still be lower. The nearest is in space group Pm, and is estimated to lie about 15 meV per atom higher.", "The relaxed crystal is itself among the listed phases, one from OQMD.", "No moments survive from a start with parallel spins.", "The band gap is indirect, from Γ to the zone-boundary point k = (0, 1, 0). The least direct gap lies at a point near k = (0.06, 1, 0.03). Here k is in the reciprocal axes of the conventional cell."]}, "run_times": {"relaxation_and_ground_state": ["The learned potential PET-MAD, first guess at the structure, which DFT may not use (8 atoms): 19 s on 4 vCPUs (AMD EPYC).", "r²SCAN+rVV10 single point (8 atoms, 36 k-points, spin-polarised): 6 s on 4 vCPUs (AMD EPYC).", "r²SCAN+rVV10 relaxation (8 atoms, 36 k-points, 7 steps): 10 s on 4 vCPUs (AMD EPYC).", "r²SCAN+rVV10 relaxation (8 atoms, 180 k-points, 2 steps): 8 s on 16 vCPUs (AMD EPYC).", "r²SCAN+rVV10 single point with band energies (8 atoms, 36 k-points, bands at 97 k-points): 8 s on 16 vCPUs (AMD EPYC).", "r²SCAN+rVV10 single point with band energies, 2 runs (8 atoms, 36 k-points): 8 s (bands at 10 k-points) and 8 s (bands at 17 k-points) on 4 vCPUs (Intel Xeon).", "Together these used 7.7 vCPU-minutes."]}}